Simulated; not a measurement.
{"formula": "Rb2PtI2Cl4", "space_group": "I4/mmm", "property": "Bader charges", "method": {"name": "r²SCAN+rVV10, with Bader's analysis of the density", "program": "our DFT code", "known_error": "In our tests on over 100 crystals, our DFT code's and VASP's mean charges of an element differed by 0.01 e in the median, and by about 0.3 e at most, in perchlorates, where our DFT code's match a calculation with all the electrons."}, "notes": ["A Bader charge is not an oxidation state: in a salt it's usually smaller, and in an alloy it also counts how the atoms share the space.", "Our own script averages the atoms' charges, and gives any maximum of the density on a bond between two like atoms of a non-metal or metalloid to those atoms.", "The values leave out spin–orbit coupling.", "The remaining notes are on the crystal's structure and ground state.", "With spin–orbit coupling a gap in r²SCAN+rVV10 is usually too narrow, so it needn't be nearer the real one than the gap without."], "caution": "The crystal's structure or ground state is in some doubt; see the notes after the results.", "structure": {"cell": {"a": 7.638, "c": 9.462}, "sites": [["Rb", "4d", 0, 0.5, 0.25], ["Pt", "2a", 0, 0, 0], ["I", "4e", 0, 0, 0.2831], ["Cl", "8h", 0.2163, 0.2163, 0]], "relaxed_in": "r²SCAN+rVV10", "starting_structure": "a calculated one, made by putting other elements into a structure from the Materials Project or the Crystallography Open Database and relaxing it with the learned potential PET-OMat"}, "values": {"mean_charges_e": {"Rb": 0.87, "Pt": 0.75, "I": -0.23, "Cl": -0.51}, "mean_basin_volumes_Å3": {"Rb": 28.7, "Pt": 15.6, "I": 41.9, "Cl": 29.8}}, "ground_state": {"method": "r²SCAN+rVV10", "program": "our DFT code", "energy_above_hull_meV_per_atom": 20, "magnetic_order": "none"}, "notes_on_the_results": {"notes": ["The remaining notes are on the crystal's structure and ground state.", "In our tests on compounds of Rh, Ir, Pd, Pt or Au with oxygen or a halogen, so narrow a gap in r²SCAN+rVV10 was typically 45 to 65% narrower than HSE06's, which may itself be too wide."]}, "run_times": {"this_property": ["Our DFT code, r²SCAN+rVV10 single point with Bader charges (9 atoms, 144 k-points): 16 s on 4 vCPUs (Intel Xeon)."]}}